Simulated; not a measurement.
{"formula": "Lu2Ge2O7", "space_group": "P4_12_12", "property": "surface energy and band edges", "of": {"face": "(1 0 0)", "termination": "O, with O at 0.11 Å, O at 0.96 Å and LuGeO at 1.29 Å beneath it as cut"}, "method": {"name": "r²SCAN on a slab, with HSE06 for the band edges that are marked so", "program": "dft", "known_error": "In our tests on ten faces, ionisation energies were on average 0.4 eV off in HSE06 and 0.8 in r²SCAN, and up to 1.1 and 1.7 too low (MgO), and seven faces' affinities 0.3 and 0.4 eV off on average, and up to 0.9 and 1.2; the surface energy is untested."}, "notes": ["The band edges are the crystal's own, and leave out the face's states in the gap.", "The cut isn't flat, but goes round some atoms.", "The cut breaks 17.0 Lu–O (2.18 to 2.51 Å) bonds per nm², for the two new faces together.", "The slab is bare and stoichiometric. A learned potential (PET-OMat) chose its cut and starting positions, from which r²SCAN relaxed it, with its middle held. A reconstruction may have been missed.", "The remaining notes are on the crystal's structure and ground state.", "A real form can lie above another if it is made at high pressure or temperature. DFT can also misrank two forms, as r²SCAN puts rutile above anatase, and hcp Co above bcc.", "The gap in r²SCAN is typically 20 to 30% too narrow, by our tests."], "structure": {"cell": {"a": 6.726, "c": 12.235}, "sites": [["Lu", "8b", 0.1271, 0.3559, 0.1143], ["Ge", "8b", 0.101, 0.1496, 0.6322], ["O", "4a", 0.8045, 0.8045, 0], ["O", "8b", 0.0362, 0.0783, 0.871], ["O", "8b", 0.0646, 0.6624, 0.1793], ["O", "8b", 0.1429, 0.3216, 0.2938]], "relaxed_in": "r²SCAN", "starting_structure": "a calculated one from the Materials Project", "slab": {"atoms": 132, "thickness_A": 20.2, "surface_cell": {"a": 6.73, "b": 12.23, "gamma": 90.0}}}, "values": {"surface_energy_J_per_m2": 1.66, "ionisation_energy_eV": 8.72, "electron_affinity_eV": 4.31, "ionisation_energy_hse06_eV": 9.65, "electron_affinity_hse06_eV": 4.0, "gap_at_face_eV": 1.79, "filled_surface_states_above_valence_top_eV": 2.62, "tensile_surface_stress_averaged_over_directions_N_per_m": 0.5, "outer_atoms_move_out_from_slab_middle_A": {"O": 0.01}}, "ground_state": {"method": "r²SCAN", "program": "dft", "energy_above_hull_meV_per_atom": 18, "magnetic_order": "none"}, "notes_on_the_results": {"notes": ["The remaining notes are on the crystal's structure and ground state.", "The crystal lies 18 meV per atom above another structure of this formula, one built by analogy with a form of Ho₂Ge₂O₇, in space group Fd-3m."]}, "run_times": {"this_property": ["The learned potential PET-OMat, first guess at the structure, which DFT may not use (44 atoms): 13 s on 4 vCPUs (AMD EPYC).", "The learned potential PET-OMat, screening and relaxations of candidate slabs, 4 runs: from 3.5 min (at most 128 atoms, 1 face) to 17 min (at most 200 atoms, 9 faces) on 16 vCPUs (AMD EPYC), summing to 34 min.", "r²SCAN relaxation in a fixed cell, 8 runs (6 k-points, cell with vacuum): from 1.7 min (88 atoms, 6 steps) to 7.9 min (176 atoms, 7 steps) on 16 vCPUs (AMD EPYC), summing to 30 min.", "r²SCAN single point, 13 runs: from 23 s (88 atoms, 2 k-points, cell with vacuum) to 7.8 min (88 atoms, 270 k-points) on 16 vCPUs (AMD EPYC), summing to 29 min.", "r²SCAN single point, 2 runs (44 atoms): 61 s (30 k-points) and 62 s (24 k-points) on 4 vCPUs (AMD EPYC).", "r²SCAN single point (176 atoms, 45 k-points, cell with vacuum): 19 min on 32 vCPUs (AMD EPYC).", "r²SCAN single point with band energies, 4 runs (6 k-points, cell with vacuum): from 4.4 min (132 atoms, bands at 14 k-points) to 10 min (176 atoms, bands at 17 k-points) on 16 vCPUs (AMD EPYC), summing to 24 min.", "r²SCAN single point with band energies, 2 runs (44 atoms, bands at 1 k-point): 30 s (8 k-points) and 37 s (18 k-points) on 4 vCPUs (AMD EPYC).", "HSE06 single point (44 atoms, 8 k-points): 42 s on 16 vCPUs (AMD EPYC).", "HSE06 single point (88 atoms, 2 k-points, cell with vacuum): 95 min on 32 vCPUs (AMD EPYC).", "HSE06 single point (88 atoms, 2 k-points, cell with vacuum): 73 min on 16 vCPUs (AMD EPYC).", "Together these used 112 vCPU-hours.", "These runs were for 4 cuts of its faces together."]}}